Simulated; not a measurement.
{"formula": "GaAlP2", "space_group": "P-4m2", "property": "phonon spectrum", "method": {"name": "harmonic phonons by finite displacements in r²SCAN", "program": "The DFT code for the forces and phonopy 4.13 for the dynamical matrices, with our own scripts for the force constants, their interpolation and the sums", "known_error": "In our tests of r²SCAN on insulators without moments, the highest optical frequency at Γ, without any longitudinal shift, was typically 1.3% from the measured one (91 crystals) and the entropy at 298 K 1.2% (62), with nine in ten within about 6 and 4%, but one soft polar mode was 30% too low. Those tests had phonopy's usual interpolation, and not this one, which hasn't been tested against measurement. It's least sure for the softest sound waves, which it can make too stiff or too soft, and so for the displacements, above all in layers, chains or molecules."}, "notes": ["The force constants are from frozen waves at 15 distinct wavevectors, on a superlattice that is at least 18 Å across.", "The LO–TO splitting is from Born charges and ε∞ found by perturbation theory with r²SCAN.", "The optical frequencies at Γ are without the shift of the longitudinal modes.", "The sums over the modes are given whether or not the crystal survives to each temperature, and leave out anharmonicity and thermal expansion.", "An instability between the calculated wavevectors could be missed, as could a weak one to a uniform strain.", "The Debye temperature is that of a Debye spectrum with the same mean frequency, and can lie far from the usual one, which rests on the sound waves.", "The remaining notes are on the crystal's structure and ground state.", "The gap in r²SCAN is typically 20 to 30% too narrow, by our tests."], "values": {"has_imaginary_modes": false, "highest_frequency_cm-1": 478, "optical_frequencies_at_gamma_cm-1": [131, 131, 300, 348, 348, 365, 435, 438, 438], "highest_longitudinal_frequency_at_gamma_cm-1": 477, "frequencies_at_zone_boundary_cm-1": {"R": [83, 89, 103, 114, 268, 301, 346, 359, 371, 421, 427, 438], "Z": [92, 92, 127, 127, 164, 227, 346, 346, 386, 431, 431, 478], "X": [97, 133, 137, 163, 231, 259, 343, 345, 378, 409, 430, 451], "M": [106, 125, 125, 159, 306, 306, 347, 356, 371, 420, 420, 420], "A": [124, 164, 164, 191, 283, 283, 320, 337, 381, 407, 407, 439]}, "dispersion_cm-1": {"(ζ, 0, 0)": {"ζ = 0": [0, 0, 0, 131, 132, 300, 348, 361, 365, 435, 438, 472], "ζ = 1/8*": [37, 50, 73, 132, 152, 294, 347, 348, 375, 431, 437, 469], "ζ = 1/4": [67, 91, 131, 133, 190, 281, 337, 346, 382, 418, 434, 465], "ζ = 3/8*": [88, 123, 134, 159, 218, 267, 339, 344, 381, 408, 431, 457], "ζ = 1/2": [97, 133, 137, 163, 231, 259, 343, 345, 378, 409, 430, 451]}, "(ζ, ζ, 0)": {"ζ = 0": [0, 0, 0, 131, 132, 300, 348, 361, 365, 435, 438, 472], "ζ = 1/8*": [63, 64, 94, 151, 155, 288, 340, 349, 379, 425, 436, 469], "ζ = 1/4": [102, 104, 140, 186, 212, 273, 329, 348, 381, 409, 427, 462], "ζ = 3/8*": [111, 121, 135, 172, 276, 293, 345, 348, 369, 412, 423, 440], "ζ = 1/2": [106, 125, 125, 159, 306, 306, 347, 356, 371, 420, 420, 420]}, "(0, 0, ζ)": {"ζ = 0": [0, 0, 0, 131, 131, 308, 348, 348, 365, 438, 438, 477], "ζ = 1/8*": [34, 34, 49, 131, 131, 297, 348, 348, 369, 438, 438, 476], "ζ = 1/4*": [63, 63, 97, 130, 130, 273, 348, 348, 376, 436, 436, 475], "ζ = 3/8*": [83, 83, 128, 128, 141, 245, 347, 347, 383, 433, 433, 476], "ζ = 1/2": [92, 92, 127, 127, 164, 227, 346, 346, 386, 431, 431, 478]}}, "density_of_states": {"bin_width_cm-1": 25, "percent_of_modes": [0, 0, 1, 6, 9, 11, 4, 4, 1, 3, 6, 4, 0, 15, 4, 6, 10, 11, 4, 0]}, "mean_frequency_cm-1": 280, "mean_frequency_by_element_cm-1": {"Ga": 177, "Al": 316, "P": 313}, "debye_temperature_of_the_mean_frequency_K": 537, "widest_gap_cm-1": 21, "branch_groups": [{"branches": 6, "range_cm-1": [0, 308], "kinetic_energy_percent": {"Ga": 43, "P": 33, "Al": 24}}, {"branches": 3, "range_cm-1": [320, 386], "kinetic_energy_percent": {"P": 85, "Ga": 14}}, {"branches": 3, "range_cm-1": [407, 478], "kinetic_energy_percent": {"Al": 52, "P": 48}}], "zero_point_energy_meV_per_atom": 52.1, "vibrational_free_energy_meV_per_atom": {"50 K": 52, "100 K": 50, "200 K": 39, "298 K": 20, "600 K": -79, "1000 K": -268}, "vibrational_entropy_J_per_K_mol_atoms": {"50 K": 1.5, "100 K": 5.8, "200 K": 15.2, "298 K": 22.9, "600 K": 38.8, "1000 K": 51.2}, "isochoric_heat_capacity_J_per_K_mol_atoms": {"50 K": 3.6, "100 K": 9.4, "200 K": 17.6, "298 K": 21.0, "600 K": 23.9, "1000 K": 24.5}, "isochoric_specific_heat_at_298_K_J_per_g_K": 0.53, "mean_on_site_force_constant_N_per_m": {"Ga": 166, "Al": 185, "P": 202}, "rms_displacement_along_one_axis_at_298_K_Å": {"Ga": 0.083, "Al": 0.082, "P": 0.078}, "rms_displacement_along_one_axis_at_0_K_Å": {"Ga": 0.042, "Al": 0.051, "P": 0.047}, "rms_displacement_by_axis_at_298_K_Å": {"Ga": {"c": 0.084, "perpendicular to c": 0.083}, "Al": {"c": 0.082, "perpendicular to c": 0.083}, "P": {"c": 0.078, "perpendicular to c": 0.078}}}, "structure": {"cell": {"a": 3.867, "c": 5.464}, "sites": [["Ga", "1a", 0, 0, 0], ["Al", "1c", 0.5, 0.5, 0.5], ["P", "2g", 0, 0.5, 0.2501]], "relaxed_in": "r²SCAN", "starting_structure": "a calculated one from the Materials Project"}, "ground_state": {"method": "r²SCAN", "program": "dft", "energy_above_hull_meV_per_atom": 4, "magnetic_order": "none"}, "notes_on_the_results": {"notes": ["For the interpolation, each force constant, apart from the dipoles' part, which is summed by Ewald's method, is shared among its pair's periodic images, with weights that fall as the seventh power of their distance, and the shares are then adjusted to meet Born and Huang's conditions of rotational invariance and zero stress. That leaves the modes at the superlattice's own wavevectors as they were calculated.", "The zone's boundary is listed only where a wave doubles the cell. The softest mode there has 74% of its kinetic energy on Ga and 26% on P, and moves the atoms mostly perpendicular to c. Ga moves furthest.", "The dispersion's lines are in the reciprocal axes of the conventional cell, and run from Γ up to the wave that doubles the primitive cell. A point with * is interpolated, which is least sure for the lowest branches, and can make a real mode imaginary, or an imaginary one real. At ζ = 0 the longitudinal modes have their shift for that direction."]}, "run_times": {"this_property": ["r²SCAN single point, 21 runs: from 7 s (4 atoms, 256 k-points) to 17 s (8 atoms, 128 k-points) on 4 vCPUs (AMD EPYC), summing to 4.5 min.", "r²SCAN single point, 46 runs: from 5 s (16 atoms, 64 k-points) to 20 s (32 atoms, 32 k-points) on 16 vCPUs (AMD EPYC), summing to 9.4 min.", "r²SCAN DFPT permittivity and Born charges with their ground state (4 atoms, 245 k-points, 700-point k-mesh for the density and further k-points of its own for the field's response): 22 s on 4 vCPUs (Intel Xeon 6975P-C).", "phonopy, phonon spectrum and thermal properties from given force constants (4 atoms): 2 s on 4 vCPUs (AMD EPYC).", "phonopy, phonon spectrum and thermal properties from given force constants (4 atoms): 2 s on 1 vCPU (Intel Xeon).", "phonopy, phonon density of states from given force constants (4 atoms): 1 s on 1 vCPU (Intel Xeon).", "phonopy, phonon dispersion from given force constants (4 atoms): 1 s on 1 vCPU (Intel Xeon).", "Together these used 2.8 vCPU-hours."]}}